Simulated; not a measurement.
{"formula": "Mg8B5N10I", "space_group": "Imma", "property": "point defect", "of": {"defect": "B on N's site", "site": ["N", "16j", 0.1431, 0.1152, 0.0972]}, "method": {"name": "r²SCAN supercell at one k-point, searched from several starting structures in PBEsol, relaxed in VASP, given its energies by single points in our DFT code, corrected for its size, and set against HSE06's band edges", "program": "VASP 6.6.1 for the supercells' structures, with our DFT code for their energies, our DFT code for the band edges and the permittivity, and pydefect 0.10.1 for the correction", "known_error": "This sort of defect wasn't checked systematically, but donors' levels deeper than 0.1 eV were 0.4 eV from measured ones on average, and anion vacancies' 0.6 eV; formation energies were 0.5 eV off for Schottky and Frenkel pairs, nearly all in halides, and a like calculation of neutral oxygen vacancies was 0.8 eV off. All those tests but the oxygen vacancies' had VASP's energies for the supercells, and not our DFT code's. The cells weren't relaxed again in our DFT code, which would usually change the energies only slightly. A capture's relaxation and emission peak are more sensitive to that."}, "notes": ["The remaining notes are on the crystal's structure and ground state.", "The gap in r²SCAN is typically 20 to 30% too narrow, by our tests."], "values": {"host_band_gap_eV": 3.93, "stable_charges": [4, 3, 1, 0, -1], "further_charges_may_be_stable": true, "transition_levels": [{"charges": "+4/+3", "above_valence_band_eV": 0.5, "below_conduction_band_eV": 3.43}, {"charges": "+3/+1", "above_valence_band_eV": 1.3, "below_conduction_band_eV": 2.63}, {"charges": "+1/0", "above_valence_band_eV": 1.94, "below_conduction_band_eV": 1.99}, {"charges": "0/-1", "above_valence_band_eV": 2.92, "below_conduction_band_eV": 1.02}], "formation_energy_with_fermi_level_at_valence_band_top_eV": {"+4": -1.22, "+3": -0.71, "+2": 0.64, "+1": 1.88, "0": 3.82, "-1": 6.73, "-2": 10.95}, "formation_energy_with_fermi_level_in_mid_gap_eV": 3.82, "growth_for_these_energies": {"favours_the_defect": "most", "chemical_potentials_from_elements_at_0_K_eV": {"B": -0.45, "N": -2.31}, "in_equilibrium_with": ["the phases into which the crystal would decompose, in its place", "elemental Mg", "solid BN from the Materials Project", "solid Mg₃N₂ from the Materials Project"]}, "opposite_growth": {"chemical_potentials_from_elements_at_0_K_eV": {"B": -1.73, "N": -1.03}, "in_equilibrium_with": ["the phases into which the crystal would decompose, in its place", "N₂ gas at 1000 K and 1 bar", "solid BN from the Materials Project"], "adds_to_formation_energy_eV": 2.55}, "unpaired_electrons": {"+4": 0, "+3": 1, "+1": 1, "0": 2, "-1": 1}, "capture_of_a_carrier": {"charge_before": 1, "captures": "electron", "zero_phonon_line_eV": 1.99, "relaxation_energy_eV": null, "mean_phonon_energy_meV": null, "huang_rhys_factor": null, "classical_barrier_to_nonradiative_capture_eV": null, "emission_peak_if_radiative_eV": null, "emission_width_at_300_K_eV": null}}, "structure": {"cell": {"a": 9.347, "b": 13.526, "c": 11.18}, "sites": [["Mg", "8f", 0.2487, 0, 0], ["Mg", "8g", 0.25, 0.0657, 0.25], ["Mg", "8g", 0.25, 0.6452, 0.25], ["Mg", "8i", 0.2039, 0.25, 0.0252], ["B", "4e", 0, 0.25, 0.8463], ["B", "8h", 0, 0.0443, 0.6481], ["B", "8h", 0, 0.1138, 0.0994], ["N", "8i", 0.1425, 0.25, 0.8492], ["N", "16j", 0.1424, 0.0432, 0.65], ["N", "16j", 0.1431, 0.1152, 0.0972], ["I", "4e", 0, 0.25, 0.4031]], "relaxed_in": "r²SCAN", "starting_structure": "a measured one from the Crystallography Open Database"}, "ground_state": {"method": "r²SCAN", "program": "our DFT code", "energy_above_hull_meV_per_atom": 13, "magnetic_order": "none"}, "notes_on_the_results": {"notes": ["Charges from +4 to −2 were calculated, in a supercell of 96 atoms whose images lie 9.9 Å apart. There, at one mean-value k-point, away from Γ, VASP relaxed 23 defect structures with PBEsol, and then, with r²SCAN, the best at each charge that the defect held. A relaxation stops, often at its first step in the second functional, once it is predicted to gain under 4 meV more in the first or 8 meV in the second, and that gain is counted. One that runs out of steps may have up to 50 meV left. The size correction (after Kumagai and Oba) uses a static permittivity of 5.2 to 7.2 by axis. Of three sites it is on the one that is lowest at a charge of −2, by 0.41 and 0.46 eV in PBEsol. Its other charges were started only there, and on another site its levels may differ.", "Aligned by the mean electrostatic potential, HSE06's valence-band top lies 0.57 eV below r²SCAN's, and its conduction-band bottom 0.19 eV above r²SCAN's, whose gap is 3.17 eV with the supercell's settings. These values leave out spin–orbit coupling, which hardly changes the ground state's gap. Unless it is said below, a deep level stays put while those edges move, so its depth changes by that edge's shift.", "The formation energies and levels are from single points in our DFT code with r²SCAN, at the same k-point, on the structures that VASP relaxed: the perfect cell's and the defect's at charges of +4, +3, +2, +1, 0, −1 and −2. The elements' energies are our DFT code's too, as the chemical potentials are. The structures, the spins, the orbitals that decide which states count and the relaxation that follows a capture are VASP's. So are r²SCAN's own gap and band edges above, and the energy by which the perfect crystal traps a carrier, which therefore compares only roughly with the energies here.", "The level (+3/+1) takes more than one electron at once, but there the charge +2 lies 0.06 eV higher, so near that a negative U isn't shown.", "At a charge of −1, with one unpaired electron and 57% of the atoms' spin on one B, it has 1 B at 1.54 Å and 3 Mg at 2.21 to 2.28 Å, where N had 1 B at 1.34 Å and 3 Mg at 2.07 to 2.14 Å. At a charge of 0, with two unpaired electrons and 59% of the atoms' spin on one B, it has 1 B at 1.57 Å and 3 Mg at 2.29 to 2.39 Å, where N had 1 B at 1.34 Å and 3 Mg at 2.07 to 2.14 Å. At a charge of +1, with one unpaired electron and 44% of the atoms' spin on one B, it has 1 N at 1.56 Å and 2 B at 1.57 to 1.81 Å, where N had 1 B at 1.34 Å and 2 Mg at 2.08 Å (of which 2 Mg are now 2.49 to 3.55 Å away), and lies 1.5 Å off the site, and one Mg atom has moved 1.1 Å away from the defect's site. At a charge of +3, with one unpaired electron and 49% of the atoms' spin on one B, it has 2 N at 1.51 to 1.58 Å and 1 B at 1.73 Å, where N had 1 B at 1.34 Å and 2 Mg at 2.08 Å (of which 2 Mg are now 2.54 to 3.72 Å away), and lies 1.8 Å off the site, and 2 Mg atoms have moved 0.9 to 1.1 Å away from the defect's site. At a charge of +4, it has 2 N at 1.44 to 1.49 Å, where N had 1 B at 1.34 Å and 2 Mg at 2.08 Å (of which 2 Mg are now 2.74 to 3.92 Å away and 1 B is now 1.79 Å away), and lies 1.9 Å off the site, and 2 Mg atoms have moved 0.9 to 1.2 Å away from the defect's site.", "These energies put the crystal 13 meV per atom above its competing phases of other formulas, which is within the functional's error, so it is taken as level with them, which narrows the chemical potentials' range or fixes them.", "At a charge of +1 the defect can capture an electron from the conduction-band bottom, which frees 1.99 eV. The energy that the atoms then give to phonons is uncertain, since before they move the captured carrier may lie partly in a band, so it isn't given, and nor is what follows from it. Any error in HSE06's gap passes into these energies.", "I₂ and N₂ are taken as no richer than at 1000 K and 1 bar, and all else is at 0 K. With the Fermi level less than 0.30 eV above the valence-band top its energy is below zero, so it would form until it had pushed the Fermi level back.", "The size correction reaches 4.0 eV, so the energy at a charge of +4 and +3 is less sure. The level (+4/+3) lies inside r²SCAN's own valence band, and would leave the gap if it moved with that edge to HSE06's. By this method, the last hole at a charge of +4 is bound hardly more deeply, if at all, than one that traps itself in the perfect crystal, which gains 0.33 eV with its self-interaction avoided. So it may belong or pass to the host, and that charge may not be stable. No charge more positive than +4 was calculated, though it may reach one, so a level may be missing, and the formation energy too high. Each charge's spin was chosen at a k-point that splits degenerate levels, and in PBEsol unless another came close there, so a higher one may be the true one. Only the nearest neighbours are listed, so longer bonds may be left out. HSE06 often makes so wide a gap too narrow, by a few tenths of an eV or, in the widest, by over 2 eV, so levels may lie further from one edge or both than is given, and one just inside the true gap may be missed. The edges' error also passes into the formation energies of charged states, and of those with a shallow or localised carrier."]}, "run_times": {"this_property": ["Our DFT code, HSE06 single point (48 atoms, 2×2×2 k-mesh): 2.1 min on 16 vCPUs (Intel Xeon).", "Our DFT code, r²SCAN single point with band energies (48 atoms, 3×3×3 k-mesh, bands at 4 k-points): 8 s on 16 vCPUs (AMD EPYC).", "Our DFT code, r²SCAN DFPT Γ-point phonons, permittivity and Born charges with their ground state (48 atoms, 16 k-points, further k-points of its own for the field's response): 1.8 min on 16 vCPUs (AMD EPYC).", "pydefect, finite-size charge corrections, 26 runs: 2 to 4 s each on 4 vCPUs, summing to 75 s.", "Our DFT code, r²SCAN single point, 8 runs (96 atoms, 1 k-point): from 58 s (charged cell) to 2.2 min (spin-polarised) on 4 vCPUs (Intel Xeon), summing to 11 min.", "Its runs, timed or not, include those on the perfect crystal, and any on an element, but not those behind its hull of competing phases."]}}